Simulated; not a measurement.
{"formula": "C15H14N2O2", "space_group": "P-1", "property": "Bader charges", "method": {"name": "r²SCAN+rVV10, with Bader's analysis of the density", "program": "our DFT code", "known_error": "In our tests on over 100 crystals, our DFT code's and VASP's mean charges of an element differed by 0.01 e in the median, and by about 0.3 e at most, in perchlorates, where our DFT code's match a calculation with all the electrons."}, "notes": ["Sites are numbered by element in the order of the structure's list, and are given only where an element's atoms differ by 0.05 e or more.", "A Bader charge is not an oxidation state: in a salt it's usually smaller, and in an alloy it also counts how the atoms share the space.", "Our own script averages the atoms' charges, and gives any maximum of the density on a bond between two like atoms of a non-metal or metalloid to those atoms.", "The remaining notes are on the crystal's structure and ground state.", "In a crystal of molecules, the gap in r²SCAN+rVV10 was typically 35 to 45% narrower than by G₀W₀ in our tests."], "values": {"mean_charges_e": {"C": 0.15, "H": 0.13, "O": -1.02, "N": -0.98}, "charges_of_unlike_sites_e": {"C1": -0.02, "C2": 0.0, "C3": -0.03, "C4": -0.02, "C5": 0.34, "C6": -0.02, "C7": -0.04, "C8": -0.02, "C9": -0.03, "C10": 0.29, "C11": 0.33, "C12": -0.05, "C13": -0.04, "C14": -0.03, "C15": 1.53, "H1": 0.07, "H2": 0.08, "H3": 0.09, "H4": 0.06, "H5": 0.06, "H6": 0.04, "H7": 0.04, "H8": 0.53, "H9": 0.05, "H10": 0.61, "H11": 0.03, "H12": 0.03, "H13": 0.05, "H14": 0.07, "O1": -0.8, "O2": -1.24, "N1": -1.36, "N2": -0.59}, "mean_basin_volumes_Å3": {"C": 10.2, "H": 6.2, "O": 17.2, "N": 11.8}}, "structure": {"cell": {"a": 7.698, "b": 8.376, "c": 10.456, "alpha": 70.55, "beta": 83.23, "gamma": 73.96}, "sites": [["C", "2i", 0.0258, 0.2154, 0.3583], ["C", "2i", 0.0422, 0.2951, 0.0726], ["C", "2i", 0.0453, 0.2008, 0.7492], ["C", "2i", 0.11, 0.3445, 0.6733], ["C", "2i", 0.1188, 0.6624, 0.8575], ["C", "2i", 0.1284, 0.6994, 0.7169], ["C", "2i", 0.1537, 0.0616, 0.8445], ["C", "2i", 0.1898, 0.172, 0.2895], ["C", "2i", 0.197, 0.212, 0.1491], ["C", "2i", 0.2856, 0.3478, 0.6911], ["C", "2i", 0.3225, 0.6367, 0.675], ["C", "2i", 0.3286, 0.0653, 0.8619], ["C", "2i", 0.3962, 0.207, 0.7846], ["C", "2i", 0.402, 0.7844, 0.5829], ["C", "2i", 0.4181, 0.5599, 0.8124], ["H", "2i", 0.0197, 0.1846, 0.4678], ["H", "2i", 0.0475, 0.3242, 0.9635], ["H", "2i", 0.0242, 0.4532, 0.6009], ["H", "2i", 0.0913, 0.8007, 0.2656], ["H", "2i", 0.1015, 0.9516, 0.9053], ["H", "2i", 0.313, 0.1079, 0.3453], ["H", "2i", 0.3254, 0.1787, 0.0972], ["H", "2i", 0.3236, 0.5507, 1.0106], ["H", "2i", 0.3337, 0.8392, 0.4865], ["H", "2i", 0.3904, 0.5595, 0.4227], ["H", "2i", 0.4125, 0.9564, 0.9364], ["H", "2i", 0.3798, 0.8873, 0.6298], ["H", "2i", 0.4533, 0.2647, 0.4343], ["H", "2i", 0.4664, 0.7905, 0.2041], ["O", "2i", 0.2803, 0.5661, 0.4819], ["O", "2i", 0.4192, 0.5068, 0.1729], ["N", "2i", 0.2916, 0.5827, 0.9107], ["N", "2i", 0.3597, 0.493, 0.6131]], "relaxed_in": "r²SCAN+rVV10", "starting_structure": "a measured one from the Crystallography Open Database"}, "ground_state": {"method": "r²SCAN+rVV10", "program": "our DFT code", "energy_above_hull_meV_per_atom": 228, "magnetic_order": "none"}, "notes_on_the_results": {"notes": ["The basins leave out 3% of the cell, where the density is under 0.001 electrons per bohr³.", "The remaining notes are on the crystal's structure and ground state.", "Its volume ends 8% smaller than in the measured structure from which it began. The calculation leaves out thermal and zero-point expansion."]}, "run_times": {"this_property": ["Our DFT code, r²SCAN+rVV10 single point with Bader charges (66 atoms, 75 k-points): 45 s on 16 vCPUs (Intel Xeon)."]}}